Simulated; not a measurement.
{"formula": "V3Cl8", "space_group": "C2/m", "property": "one free layer's structure and bands, and the energy to peel it off the crystal", "method": {"name": "r²SCAN+U+rVV10 (U = 1 eV on V), with HSE06 for the gap that is marked so", "program": "dft", "known_error": "Layers with moments or a Hubbard U are all but untested against measurement, and in our tests of r²SCAN+rVV10 on others its exfoliation energies lay within the wide scatter of measurements for three crystals and 35% under the one measurement for a fourth, the gaps of 11 monolayers were on average a fifth narrower than tunnelling spectra give on a substrate (which itself narrows them), and the ionisation energies of three dichalcogenides were within 0.15 eV of the usual values on a substrate, so that with the narrow gaps their affinities came out 0.4 to 0.6 eV too large, while wide-gap BN's ionisation energy was 1.5 eV too small. Those tests were all without HSE06."}, "notes": ["Here k is in the reciprocal vectors of the layer's cell.", "The layer's gap and levels depend on the Hubbard U, and on the program: in our tests on three such layers, two programs' gaps differed by 0.03 to 0.5 eV.", "The layer's values leave out spin–orbit coupling.", "The free layer keeps the order of spins that it has within the crystal, and no other was tried.", "The shortest contact between the crystal's layers is Cl–Cl.", "The layer was relaxed with about 14 Å of vacuum between its images, keeping its symmetry, and wasn't tested for distortions or unstable vibrations. Its cell is converged to about 0.3% by its stress, with any steps made between relaxations in fixed cells.", "The space group and the ground state are the bulk crystal's, as are the sizes of the errors in the later notes, though their warnings about the method hold for the layer too.", "The remaining notes are on the crystal's structure and ground state.", "In our tests on five chlorides and bromides, the gap in r²SCAN with a U was up to 1.5 eV too narrow.", "r²SCAN+U+rVV10 can choose the wrong magnetic order, or give one to a crystal that really has none.", "With a U, an order of the d orbitals can distort a crystal far more than it really does."], "caution": "Some of these results are doubtful; see the notes after them.", "values": {"exfoliation_energy_meV_per_Å2": 13.1, "exfoliation_energy_meV_per_atom": 52, "layer_band_gap_eV": 0.21, "layer_gap_is_direct": true, "layer_valence_top_at": "k = (0, 0.5)", "layer_conduction_bottom_at": "k = (0, 0.5)", "layer_band_gap_hse06_eV": 1.07, "layer_ionisation_energy_eV": 6.05, "layer_electron_affinity_eV": 5.84, "layer_magnetic_order": "ferromagnetic", "layer_net_moment_μB_per_formula_unit": 7.0, "layer_thickness_between_outermost_nuclei_Å": 2.83, "layer_strain_when_freed_percent": {"least": 0.1, "greatest": 0.2}, "layer_spacing_in_the_crystal_Å": 5.7, "shortest_contact_between_layers_Å": 3.56}, "structure": {"free_layer": {"layer_group_in_its_standard_setting": "c2/m11", "cell": {"a": 7.078, "b": 7.108, "gamma": 119.86}, "columns": ["element", "x", "y", "height_Å", "moment_within_its_sphere_μB"], "atoms": [["V", 0.4988, 0.0, 0.0, 2.32], ["V", 0.4988, 0.5, 0.0, 1.88], ["V", 0.9988, 0.5, 0.0, 1.88], ["Cl", 0.3307, 0.6638, -1.413, 0.01], ["Cl", 0.8246, 0.6515, -1.311, -0.03], ["Cl", 0.3481, 0.1835, -1.303, -0.04], ["Cl", 0.8331, 0.1835, -1.303, -0.04], ["Cl", 0.1646, 0.8165, 1.303, -0.04], ["Cl", 0.6495, 0.8165, 1.303, -0.04], ["Cl", 0.1731, 0.3485, 1.311, -0.03], ["Cl", 0.6669, 0.3362, 1.413, 0.01]], "relaxed_in": "r²SCAN+U+rVV10 (U = 1 eV on V)"}, "bulk_crystal": {"cell": {"a": 12.303, "b": 7.074, "c": 5.701, "beta": 90.29}, "sites": [["V", "2a", 0, 0, 0], ["V", "4e", 0.25, 0.25, 0], ["Cl", "4i", 0.1686, 0, 0.2455], ["Cl", "4i", 0.3261, 0, 0.7708], ["Cl", "8j", 0.0908, 0.2433, 0.7705]], "relaxed_in": "r²SCAN+U+rVV10 (U = 1 eV on V)", "starting_structure": "a guess, made by putting other elements into another crystal's structure, and relaxing or resizing it with learned potentials"}}, "ground_state": {"method": "r²SCAN+U+rVV10", "program": "dft", "energy_above_hull_meV_per_atom": 9, "magnetic_order": "ferromagnetic", "kind_of_order_is_decided_in_this_method": false}, "notes_on_the_results": {"notes": ["Where the edges lie is less sure than the gap, since other valleys may come close.", "In HSE06, by the DFT code, at the same positions and without spin–orbit coupling, the layer's gap is 1.07 eV. The crystal's gap in HSE06 is 1.07 eV.", "Its electrons with a Hubbard U keep the orbitals that they fill in the crystal.", "The remaining notes are on the crystal's structure and ground state.", "The crystal's relaxation began in space group P-3m1 with 22 atoms in the primitive cell, and didn't keep that symmetry.", "The magnetic order is undecided, since the lowest states are too close to rank with confidence."]}, "run_times": {"this_property": ["r²SCAN+U+rVV10 single point, 9 runs (spin-polarised): from 24 s (11 atoms, 25 k-points, cell with vacuum) to 59 s (22 atoms, 100 k-points) on 16 vCPUs (Intel Xeon), summing to 6.5 min.", "r²SCAN+U+rVV10 relaxation in a fixed cell, 4 runs (11 atoms, 25 k-points, spin-polarised, cell with vacuum): from 29 s (6 steps) to 1.7 min (5 steps) on 16 vCPUs (Intel Xeon), summing to 3.5 min.", "r²SCAN+U+rVV10 single point with band energies, 2 runs (11 atoms, 25 k-points, spin-polarised, cell with vacuum): 84 s (bands at 78 k-points) and 93 s (bands at 55 k-points) on 16 vCPUs (Intel Xeon).", "HSE06 single point with band energies, 2 runs (11 atoms, spin-polarised): 56 s (30 k-points, bands at 4 k-points) and 1.7 min (9 k-points, bands at 6 k-points, cell with vacuum) on 16 vCPUs (Intel Xeon).", "Together these used 4.1 vCPU-hours."]}}